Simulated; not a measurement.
{"formula": "Mg5CuAg4", "space_group": "P4/mmm", "property": "electric field gradients and quadrupole couplings", "method": {"name": "r²SCAN", "program": "dft", "known_error": "In our tests on 74 crystals, 83 quadrupole couplings of various elements lay typically 10% from the measured ones, and within 25% four times in five, though small ones can be far off."}, "caution": "Some of these results are doubtful; see the notes after them.", "values": {"sites": null}, "structure": {"cell": {"a": 3.266, "c": 16.361}, "sites": [["Mg", "1a", 0, 0, 0], ["Mg", "2g", 0, 0, 0.2047], ["Mg", "2g", 0, 0, 0.409], ["Cu", "1d", 0.5, 0.5, 0.5], ["Ag", "2h", 0.5, 0.5, 0.1026], ["Ag", "2h", 0.5, 0.5, 0.3074]], "relaxed_in": "r²SCAN", "starting_structure": "a calculated one from the Alexandria database"}, "ground_state": {"method": "r²SCAN", "program": "dft", "energy_above_hull_meV_per_atom": 14, "magnetic_order": "none"}, "notes_on_the_results": {"notes": ["The gradients are for atoms at rest. Vzz is the tensor's principal value of largest size, in 10²¹ V/m², and η its asymmetry. C_Q is the size of eQVzz/h, for ⁶³Cu, which has spin 3/2 and Q = −220 mb (Stone, IAEA, INDC(NDS)-0833, 2021). A site's number counts its element's sites in the structure's order. None is given as a value, since a gradient at Cu didn't settle.", "The gradient at Cu didn't settle, since its Vzz of about −0.12 changes by 0.05 on a coarser mesh of k-points.", "Vzz at other sites: Mg1 +0.02, Mg2 +0.03, Mg3 −0.01, Ag1 +0.50, Ag2 −0.54.", "At another element's site that isn't called unsure, a coarser mesh of k-points may change the gradient by up to a quarter, or by 0.04 × 10²¹ V/m² where it is small."]}, "run_times": {"this_property": ["r²SCAN single point with electric field gradients, 2 runs (10 atoms): 6 s (1,176 k-points) and 16 s (2,352 k-points) on 16 vCPUs (AMD EPYC)."]}}